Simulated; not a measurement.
{"formula": "Sr2MgPt4Zn3", "space_group": "P-4m2", "property": "optical response and colour of a metal", "method": {"name": "r²SCAN", "program": "dft", "known_error": "In our tests on 21 metals, its reflectance near 633 nm missed the measured one by 4 percentage points in the median, but by 19 to 28 in copper, TiN and AuAl₂, and in an earlier test by 38 in VN."}, "notes": ["The spectrum is that of independent particles, without local fields or spin–orbit coupling. The free electrons' damping isn't calculated, but taken as 0.1 eV. The transitions between bands are smeared by 0.1 eV, and their lifetimes, which would smooth peaks and dips, are left out.", "A reflectance is a flat surface's at normal incidence, and the colour is that of its mirror reflection in daylight. They and ε are means over polarisations. The film is free-standing and has that mean ε, and the sunlight is AM1.5G. The sphere is far smaller than the wavelength, and a value for a range is a mean over photon energy.", "The lowest plasmon is taken as the first energy at which ε₁ rises through zero with an ε₂ under 2, or under 5 if that zero is sharp."], "values": {"unscreened_plasma_energy_of_free_electrons_eV": 4.06, "least_unscreened_plasma_energy_over_polarisations_eV": 3.62, "polarisation_of_plasmon_and_onset": "across c", "lowest_plasmon_eV": null, "interband_onset_eV": null, "reflectance_percent": {"450 nm": 51, "550 nm": 61, "633 nm": 62, "650 nm": 61}, "permittivity_at_633_nm": {"ε1": -6.1, "ε2": 17}, "interband_ε2": {"0.5 eV": 36, "0.75 eV": 41, "1 eV": 46, "1.25 eV": 36, "1.5 eV": 25, "2 eV": 17, "3 eV": 9.5, "5 eV": 4.7}, "plasmonic_quality_−ε1/ε2_at_633_nm": 0.35, "colour_CIELAB": {"L*": 82, "a*": -1, "b*": 9, "C*": 9}, "sunlight_absorbed_by_an_opaque_piece_percent": 38, "daylight_through_a_10_nm_film_percent": 30, "width_of_hyperbolic_range_eV": 0.0, "absorption_of_a_small_sphere_in_water_um2_per_um3": {"400 to 700 nm": 22, "700 to 1350 nm": 4.9}, "mean_interband_ε2_from_800_to_2500_nm": 38}, "structure": {"cell": {"a": 4.265, "c": 10.866}, "sites": [["Sr", "2g", 0, 0.5, 0.2615], ["Mg", "1a", 0, 0, 0], ["Pt", "1c", 0.5, 0.5, 0.5], ["Pt", "1d", 0, 0, 0.5], ["Pt", "2g", 0, 0.5, 0.86], ["Zn", "1b", 0.5, 0.5, 0], ["Zn", "2g", 0, 0.5, 0.627]], "relaxed_in": "r²SCAN", "starting_structure": "a calculated one from the Alexandria database"}, "ground_state": {"method": "r²SCAN", "program": "dft", "energy_above_hull_meV_per_atom": 16, "magnetic_order": "none"}, "notes_on_the_results": {"notes": ["The free electrons' plasma energy is 4.06 eV (4.3 across c and 3.6 along c). The plasmon is given for light polarised across c, where the crystal conducts best. That polarisation's ε₁ first rises through zero at 6.34 eV, but with an ε₂ of 2.6 that is too damped to count as a plasmon. With such a loss a zero counts only if its width is under a fifth of its energy, and this one's width is 2.66 eV. That polarisation has no plasmon up to 24 eV.", "Up to 8 eV, the mean ε₂ of the transitions between bands has a local peak of 48 at 0.9 eV. For light polarised across c, the ε₂ of the transitions between bands is already over 1 at 0.3 eV, the lowest energy that is looked at, so no onset is given.", "At 633 nm, by axis, ε is −1.7 + 20i across c and −15 + 12i along c. Depending on the polarisation, it reflects 55% across c and 75% along c, a contrast of 19 points by the unrounded values.", "The absorption of a small sphere of it in water has no strong, clear peak between 0.5 and 5 eV, but rises to 110 μm² per μm³ by 5 eV. The sphere's plasmon needs ε₁ near −3.5 and a small ε₂.", "From 3.75 eV to 4.31 eV, ε₁ is negative for one polarisation and positive for another, and that is the widest of several such stretches. But to count as hyperbolic it has to be larger in size than ε₂ in both, and no such range is 0.05 eV wide. Within that stretch it comes nearest at 4.16 eV, where ε is −3.0 + 6.1i across c and 0.34 + 6.8i along c."]}, "run_times": {"this_property": ["r²SCAN single point with independent-particle optics (10 atoms, 294 k-points, 147-point k-mesh for the optics, 159 bands, k·p interpolation between the k-points): 91 s on 4 vCPUs (AMD EPYC)."]}}